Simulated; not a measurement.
{"film": "amorphous In–Ga–Zn oxide (In:Ga:Zn = 1:2:1)", "defect": "one added H", "method": "Plane-wave PAW DFT in VASP 6.6.1, with the potentials In_d, Ga_d_GW, Zn, O and H, at 450 eV, in a periodic amorphous cell of about 72 metal atoms, made self-consistent at the one k-point (¼, ¼, ¼). Each run begins with a rough one in PBEsol, which in a charged cell gives a BRMIX warning, as it starts from neutral atoms. Every run is a single point at a structure that r²SCAN relaxed in our DFT code, in a cell that a learned potential had quenched. A defect's structure is a minimum from a search about one site. It needn't be the lowest there, nor its charge the stable one. The cell has one defect for about 100 O, and a uniform background cancels any charge. Its O are matched to the perfect film's by the least movement, which also names any vacant site, and a distance from the defect is from the nearest of that site and its H. r²SCAN and LAK are meta-GGAs, and HSE06 is a screened hybrid. A shift is a core electron's binding energy, as XPS sees it, less its element's mean in the perfect cell. An initial-state shift has no hole, and is that of the depth of r²SCAN's 1s level, for the metals too. A shift with the hole comes from the cost in total energy of taking an electron from one atom's O 1s, In 3d, Ga 2p or Zn 2p shell and out of the cell, while the valence electrons relax, without spin, and the atoms and the other core electrons are held. That cost less the 1s level's depth is set against its mean over eight O, or two atoms of that metal, drawn at random from the perfect cell, and the difference is added to the initial-state shift. A defect's cell is aligned with the perfect one on the levels of the half of the atoms that lie furthest from the defect. The atoms described are any hydroxyl's O, the nearest metal to any H on metal and, where electrons are trapped, the nearby metal or pair of metals whose spheres gain most s electrons in r²SCAN. Beside an H, those must also match the metals that hold the electrons in our DFT code. If that leaves no O or no metal, the most changed one is added, which is that within 4 Å whose 1s level the defect moves most, up or down. In, Ga and Zn count as bonded to O within 2.65, 2.35 and 2.5 Å, and to H within 2.45, 2.2 and 2.25, and H to O within 1.3.", "film's_making": "The film is modelled by 8 cubic, periodic and stoichiometric cells of 171 atoms, with no surface and no hydrogen of their own. A learned potential cooled each from a melt, at 10 K/ps from 1,900 to 700 K, at no pressure. r²SCAN relaxed the cells to zero pressure, though a cube keeps a shear stress of about 1 GPa, and aged them: it put a vacancy (neutral, and +2) or a proton at each O, or a hydride beside each metal atom, relaxed, undid that and relaxed again, and kept any form that was over 0.04 eV lower with no O–O or metal–metal bond. A wider search can still find lower ones. A sputtered or ALD film isn't made so, and its structure may differ.", "known_errors": "An initial-state shift can have the wrong sign beside a defect: in our first 450 or so defects, r²SCAN's hole added 0.4 to 1.0 eV at a hydroxyl, and took 0.3 to 1.0 eV from a metal with trapped electrons, 0.2 ± 0.1 from a hydride's metal and 0.1 ± 0.2 from an O beside a vacancy. Beside a charged defect that was alone, with no free carriers, the shifts would be roughly 0.2 eV higher for each positive charge and lower for each negative one, which can be 100% of them, and that isn't added. The few drawn atoms leave the zero of the shifts with a hole unsure by about 0.04 eV, or 8% of a shift of 0.5 eV. In five defects' cells, a cutoff of 600 eV or four k-points moved r²SCAN's shifts by at most 0.01 eV, or 2% of their mean size. Between gases, such shifts were within about 5% of those of PySCF with all electrons, though each metal had only two or three gases. No larger cell was tried, and no second code has repeated a film.", "lab_check": "Against hydroxyls' measured O 1s shifts in eight crystalline hydroxides and oxyhydroxides, r²SCAN's were 14% (0.16 eV) off on average, mostly too small, which passes our bar of 25%. LAK's and HSE06's were 12% off. In amorphous InGaZnO₄, ZnGa₂O₄ and ZnAl₂O₄, seven separations of O 1s from a metal's line, less the same in that metal's own oxide, were 92% (0.23 eV) off in r²SCAN, which misses that bar, though the sources themselves scatter by 0.1 to 0.3 eV. The shifts of metal–metal bonds in GaSe and InSe had the right sign and were 33% too small, but are too few for a test. No shift at a vacancy or a hydride was checked.", "series": "XPS shifts: added H atoms in amorphous In–Ga–Zn oxide (In:Ga:Zn = 1:2:1)", "cell": {"name": "cell 2, site 126", "atoms_with_no_defect": "In18 Ga36 Zn18 O99", "side_Å": 12.88, "film's_density_g/cm³": 5.66}, "charge": "−1", "hydrogen_is": "a hydroxyl", "atoms_within_4_Å_of_the_defect_or_described_below,_by_their_numbers_in_this_cell,_xyz_in_Å": "H 171: 0.00 0.00 0.00; O 83: 0.64 0.59 -0.43; O 85: 0.90 0.41 2.10; O 84: 0.87 -2.31 -0.07; O 109: -2.11 1.18 -0.74; In 16: 2.23 -0.97 -0.85; Ga 33: 1.29 2.00 1.06; In 12: -0.46 1.49 -2.11; O 123: -1.15 -1.62 1.87; Ga 50: -0.78 -0.04 2.75; O 126: -0.92 -0.40 -3.05; Ga 19: 0.25 -2.85 1.63; O 114: -1.91 1.36 2.37; In 1: -1.81 2.94 0.35; O 155: -0.09 3.14 1.52; O 115: 2.41 2.64 -0.30; O 132: -0.39 3.39 -1.15; O 117: 1.43 1.53 -3.02; Ga 47: 2.31 -0.51 2.86; Ga 29: -3.70 0.35 -0.38; O 79: 1.82 -2.03 -2.67; O 124: 1.94 -2.26 2.47; Ga 32: -2.85 -2.31 1.46; In 11: -0.31 -2.35 -3.20; Ga 46: 4.38 0.03 0.44", "about_this_form": ["Its H is bonded as at charge +1, and metals nearby trap the two further electrons. Except in Ga-rich films with no In, such forms nearly always lie over their site's form at +1 in HSE06, even with the Fermi level at the conduction edge.", "The film doesn't go back once this defect is undone, so its changes include a lasting rearrangement."], "atoms": [{"line": "O 1s of atom 83", "is": "a hydroxyl's O", "neighbours_(and_how_many_O_each_metal_has)": "Ga at 2.15 Å (5 O), In at 2.19 Å (6 O), In at 2.27 Å (3 O); H at 0.969 Å", "from_the_defect_Å": 0.97, "in_the_perfect_film": "Ga at 1.89 Å (5 O), In at 2.10 Å (5 O), In at 2.18 Å (6 O)", "moved_from_there_Å": 0.45, "initial-state_shift_in_r²SCAN_eV": 0.87, "of_which_the_change_from_the_perfect_film_eV": 1.24, "shift_with_the_hole_eV": {"r²SCAN": 1.45, "LAK": 1.58, "HSE06": 1.46}}, {"line": "In 3d of atom 16", "is": "a metal with a share of the trapped electrons", "neighbours": "O at 2.07, 2.15 and 2.27 Å; nearest metal Ga at 2.70 Å", "from_the_defect_Å": 2.58, "in_the_perfect_film": "O at 2.07, 2.10, 2.17, 2.20 and 2.24 Å; nearest metal Ga at 2.94 Å", "moved_from_there_Å": 1.09, "s_electrons_gained_in_r²SCAN": 0.17, "initial-state_shift_in_r²SCAN_eV": 0.47, "of_which_the_change_from_the_perfect_film_eV": 0.12, "shift_with_the_hole_eV": {"r²SCAN": 0.06, "LAK": 0.08, "HSE06": 0.05}}, {"line": "Ga 2p of atom 46", "is": "a metal with a share of the trapped electrons", "neighbours": "O at 1.83, 1.86 and 1.89 Å; nearest metal In at 2.70 Å", "from_the_defect_Å": 4.4, "in_the_perfect_film": "O at 1.80, 1.83, 1.84 and 1.86 Å; nearest metal Zn at 3.07 Å", "moved_from_there_Å": 0.37, "s_electrons_gained_in_r²SCAN": 0.05, "initial-state_shift_in_r²SCAN_eV": 0.34, "of_which_the_change_from_the_perfect_film_eV": 0.39, "shift_with_the_hole_eV": {"r²SCAN": -0.1, "LAK": -0.15, "HSE06": -0.09}}], "other_atoms_within_4_Å": {"columns": "the atom (and its neighbours), its distance from the defect in Å, its initial-state shift in r²SCAN, and the change in that from the perfect film, in eV", "rows": ["O 85 (Ga3) 2.32 0.26 0.48", "O 84 (In2Ga, was InGaZn) 2.47 -0.72 -0.71", "O 109 (In2Ga) 2.53 -0.20 0.13", "Ga 33 (5 O) 2.60 0.06 0.30", "In 12 (6 O) 2.62 -0.79 -0.05", "O 123 (Ga3) 2.73 0.68 -0.14", "Ga 50 (4 O) 2.86 0.38 0.12", "O 126 (In2Ga) 3.21 -0.17 -0.15", "Ga 19 (5 O, was 4 O) 3.29 0.10 -0.19", "O 114 (In3Ga) 3.33 0.23 0.09", "In 1 (5 O) 3.47 0.18 0.13", "O 155 (In2Ga) 3.49 0.07 0.36", "O 115 (InGa2, was InGa3) 3.58 -0.27 -0.04", "O 132 (In2Ga) 3.60 -0.49 0.16", "O 117 (InGaZn, was In2GaZn) 3.67 -0.33 -0.72", "Ga 47 (4 O) 3.71 0.11 0.06", "Ga 29 (4 O) 3.74 -0.06 0.07", "O 79 (In2Ga) 3.82 0.25 -0.15", "O 124 (Ga2Zn) 3.87 0.39 0.03", "Ga 32 (4 O) 3.95 0.30 0.02", "In 11 (5 O) 3.99 -0.12 0.06"]}, "initial-state_shifts_in_r²SCAN_of_the_cell's_98_O_other_than_a_hydroxyl's": {"mean_change_from_the_perfect_film_of_the_12_within_4_Å_eV": -0.06, "greatest_eV": {"here": 0.81, "at_the_same_sites_in_the_perfect_film": 0.82}, "number_over_+0.8_eV": {"here": 2, "at_the_same_sites_in_the_perfect_film": 1}}, "rough_addition_to_the_shifts_beside_the_defect_if_it_were_alone,_with_no_background_or_free_carriers,_as_a_point_charge_in_the_film's_calculated_static_permittivity_eV": -0.22, "mean_seconds_for_one_hole_on_16_vCPUs,_with_the_last_two_starting_from_r²SCAN's_orbitals": {"the start in PBEsol": 245, "r²SCAN": 404, "LAK": 445, "HSE06": 2565}, "run_times": ["r²SCAN ground state, with core levels and field gradients, in VASP, 2 runs (171 to 172 atoms): 730 to 745 s each on 16 vCPUs (AMD EPYC, Intel Xeon).", "single points with a core hole in r²SCAN, then LAK, then HSE06, in VASP, 3 runs (172 atoms): 3,137 to 4,164 s each on 16 vCPUs (AMD EPYC, Intel Xeon).", "LAK ground state, with core levels and field gradients, in VASP (172 atoms): 1,000 s on 16 vCPUs (AMD EPYC).", "HSE06 ground state, with core levels and field gradients, in VASP (172 atoms): 3,510 s on 16 vCPUs (AMD EPYC)."]}